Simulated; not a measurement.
{"formula": "Mn2IrAl", "space_group": "F-43m", "property": "relaxed structure and formation energy", "method": {"name": "r²SCAN", "program": "dft", "known_error": "On magnetic metals in our tests, it missed measured formation enthalpies by 0.08 eV per atom and volumes by 2% on average. Its competing phases and elements may have used any of our builds. Put on one zero, their energies agreed within 0.13 meV per atom in nine of ten, but about one magnetic run in fifty ended in another state."}, "notes": ["A learned potential took the relaxation's first steps, and DFT finished it. No distortion of lower symmetry was looked for, except any that an order of spins or orbitals brings, so the crystal may be unstable against one.", "The values with spin–orbit coupling rest on a further run, with no atom moved and the spins started along c. All the others leave it out.", "The hull is built from a list of measured and predicted phases of these elements, in the same method. Most of those were relaxed by a learned potential and then loosely by DFT, which in a few left the potential's cell as it was.", "In our tests the cohesive energies of 22 transition metals missed by 0.4 eV per atom on average, and a compound carries its elements' errors in proportion.", "The states at the Fermi level are averaged over about 0.1 eV.", "A label such as Mn1 counts that element's sites, in the structure's order.", "The formation energy is relative to antiferromagnetic δ-Mn (lower in r²SCAN than its usual form), fcc Ir and fcc Al.", "Our list of phases has no other structure of this formula, so none was compared.", "r²SCAN can give a metal moments that are too large, or that the real one lacks, and can choose the wrong order.", "r²SCAN's large moments on Mn made several metals' volumes over 5% too large in our tests."], "caution": "Some of these results are doubtful; see the notes after them.", "values": {"formation_energy_eV_per_atom": -0.535, "energy_above_hull_meV_per_atom": 18, "cohesive_energy_eV_per_atom": 4.83, "band_gap_eV": 0.0, "states_at_fermi_level_per_eV_per_atom": 0.57, "unenhanced_sommerfeld_coefficient_mJ_per_K2_per_mol_of_atoms": 1.34, "density_g_per_cm3": 9.87, "volume_Å3_per_atom": 13.85, "magnetic_order": "antiferromagnetic", "kind_of_order_is_decided_in_this_method": false, "net_moment_μB_per_formula_unit": 0.0, "formation_energy_with_spin_orbit_eV_per_atom": -0.528, "band_gap_with_spin_orbit_eV": 0.0, "states_at_fermi_level_with_spin_orbit_per_eV_per_atom": 0.59, "dimensions_of_bonding": 3, "is_polar": false, "nearest_neighbours_Å": {"Mn–Al": 2.62, "Mn–Ir": 2.62, "Mn–Mn": 2.62}, "neighbours": {"Mn1": "4 Mn at 2.62 Å, 4 Al at 2.62 Å and 6 Ir at 3.03 Å", "Mn2": "4 Mn at 2.62 Å, 4 Ir at 2.62 Å and 6 Al at 3.03 Å", "Ir": "10 Mn (4 at 2.62 and 6 at 3.03 Å) and 4 Al at 2.62 Å", "Al": "10 Mn (4 at 2.62 and 6 at 3.03 Å) and 4 Ir at 2.62 Å"}, "lowest_mixture_of_other_formulas": [{"formula": "Mn3Ir", "space_group": "Pm-3m", "share_of_atoms": 0.5, "formation_energy_eV_per_atom": -0.363, "structure_is_by_analogy": true}, {"formula": "MnIr2Al4", "space_group": "R-3m", "share_of_atoms": 0.438, "formation_energy_eV_per_atom": -0.848, "structure_is_from": "Alexandria"}, {"formula": "Mn", "share_of_atoms": 0.062}], "energy_above_that_mixture_meV_per_atom": 18}, "structure": {"cell": {"a": 6.051}, "sites": [["Mn", "4a", 0, 0, 0], ["Mn", "4c", 0.25, 0.25, 0.25], ["Ir", "4b", 0.5, 0.5, 0.5], ["Al", "4d", 0.75, 0.75, 0.75]], "relaxed_in": "r²SCAN", "before_relaxation": {"source": "a calculated one from the Open Quantum Materials Database", "space_group": "F-43m", "cell": {"a": 5.908}, "sites": [["Mn", "4a", 0, 0, 0], ["Mn", "4c", 0.25, 0.25, 0.25], ["Ir", "4b", 0.5, 0.5, 0.5], ["Al", "4d", 0.75, 0.75, 0.75]]}}, "notes_on_the_results": {"notes": ["In a separate calculation of its elastic constants at 0 K, a strain lowered the structure's energy, so it came out mechanically unstable. These values are for it undistorted.", "The magnetic order is undecided, since the lowest states are too close to rank with confidence.", "In its magnetic order, a distortion strains the crystal by up to 0.4% and shifts atoms by up to 0.05 Å, which is averaged out in the structure that is given."]}, "run_times": {"relaxation_and_ground_state": ["The learned potential PET-OMat, first guess at the structure, which DFT may not use (4 atoms): 9 s on 4 vCPUs (Intel Xeon).", "r²SCAN single point, 13 runs (spin-polarised): from 3 s (4 atoms, 6×6×6 k-mesh) to 23 s (16 atoms, 128 k-points, light settings) on 4 vCPUs (AMD EPYC), summing to 2.3 min.", "r²SCAN single point (8 atoms, 2,048 k-points, spin-polarised): 30 s on 16 vCPUs (Intel Xeon).", "r²SCAN relaxation, 2 runs (4 atoms, 9×9×9 k-mesh, spin-polarised, 5 steps): 10 to 13 s each on 4 vCPUs (AMD EPYC).", "r²SCAN relaxation, 4 runs (spin-polarised): from 10 s (4 atoms, 16×16×16 k-mesh, 4 steps) to 15 s (8 atoms, 392 k-points, 6 steps) on 16 vCPUs (Intel Xeon), summing to 48 s.", "r²SCAN single point with band energies (8 atoms, 2,048 k-points, bands at 213 k-points, spin-polarised): 24 s on 16 vCPUs (Intel Xeon).", "r²SCAN single point with density of states (8 atoms, 196 k-points, 1,568-point k-mesh for the density of states, spin-polarised): 22 s on 16 vCPUs (Intel Xeon).", "r²SCAN+SOC single point with density of states (8 atoms, 196 k-points, 1,568-point k-mesh for the density of states): 76 s on 16 vCPUs (Intel Xeon).", "Together these used 65 vCPU-minutes."]}}